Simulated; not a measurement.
{"formula": "Sc3MgGa12", "space_group": "P4/mmm", "property": "optical response and colour of a metal", "method": {"name": "r²SCAN", "program": "dft", "known_error": "In our tests on 21 metals, its reflectance near 633 nm missed the measured one by 4 percentage points in the median, but by 19 to 28 in copper, TiN and AuAl₂, and in an earlier test by 38 in VN."}, "notes": ["The spectrum is that of independent particles, without local fields or spin–orbit coupling. The free electrons' damping isn't calculated, but taken as 0.1 eV. The transitions between bands are smeared by 0.1 eV, and their lifetimes, which would smooth peaks and dips, are left out.", "A reflectance is a flat surface's at normal incidence, and the colour is that of its mirror reflection in daylight. They and ε are means over polarisations. The film is free-standing and has that mean ε, and the sunlight is AM1.5G. The sphere is far smaller than the wavelength, and a value for a range is a mean over photon energy.", "The lowest plasmon is taken as the first energy at which ε₁ rises through zero with an ε₂ under 2, or under 5 if that zero is sharp. The strongest peak of energy loss can lie far higher. Over 8 eV ε₁ often grazes zero, so the plasmon can be many eV wide, and another zero could have counted. Its energy hasn't been tested against measurement."], "structure": {"cell": {"a": 4.084, "c": 16.398}, "sites": [["Sc", "1a", 0, 0, 0], ["Sc", "2g", 0, 0, 0.248], ["Mg", "1b", 0, 0, 0.5], ["Ga", "1c", 0.5, 0.5, 0], ["Ga", "1d", 0.5, 0.5, 0.5], ["Ga", "2h", 0.5, 0.5, 0.2473], ["Ga", "4i", 0, 0.5, 0.1242], ["Ga", "4i", 0, 0.5, 0.3751]], "relaxed_in": "r²SCAN", "starting_structure": "a calculated one from the Alexandria database"}, "values": {"unscreened_plasma_energy_of_free_electrons_eV": 6.29, "least_unscreened_plasma_energy_over_polarisations_eV": 5.9, "polarisation_of_plasmon_and_onset": "none, as they are those of the mean ε", "lowest_plasmon_eV": 14.4, "interband_onset_eV": null, "reflectance_percent": {"450 nm": 74, "550 nm": 74, "633 nm": 73, "650 nm": 73}, "permittivity_at_633_nm": {"ε1": -19, "ε2": 37}, "interband_ε2": {"0.5 eV": 87, "0.75 eV": 50, "1 eV": 46, "1.25 eV": 49, "1.5 eV": 46, "2 eV": 35, "3 eV": 13, "5 eV": 7.3}, "plasmonic_quality_−ε1/ε2_at_633_nm": 0.53, "colour_CIELAB": {"L*": 89, "a*": -1, "b*": 0, "C*": 1}, "sunlight_absorbed_by_an_opaque_piece_percent": 25, "daylight_through_a_10_nm_film_percent": 11, "width_of_hyperbolic_range_eV": 0.0, "absorption_of_a_small_sphere_in_water_um2_per_um3": {"400 to 700 nm": 8.6, "700 to 1350 nm": 2.8}, "mean_interband_ε2_from_800_to_2500_nm": 52}, "ground_state": {"method": "r²SCAN", "program": "dft", "energy_above_hull_meV_per_atom": 34, "magnetic_order": "none"}, "notes_on_the_results": {"notes": ["The free electrons' plasma energy is 6.29 eV (6.5 across c and 5.9 along c). With the transitions between bands, the lowest plasmon lies at 14.40 eV, where the mean ε₁ rises through zero and ε₂, with the free electrons' part, is 0.10.", "The mean ε₂ of the transitions between bands is already over 1 at 0.3 eV, the lowest energy that is looked at, so no onset is given. A clear window, in which it stays under 1 just above the plasmon, is looked for only where the plasmon lies under 5 eV.", "At 633 nm, depending on the polarisation, it reflects 72% across c and 75% along c, a contrast of 4 points by the unrounded values.", "The absorption of a small sphere of it in water has no strong, clear peak between 0.5 and 5 eV, but rises to 54 μm² per μm³ by 5 eV. The sphere's plasmon needs ε₁ near −3.5 and a small ε₂."]}, "run_times": {"this_property": ["r²SCAN single point with independent-particle optics (16 atoms, 256 k-points, 128-point k-mesh for the optics, 200 bands, k·p interpolation between the k-points): 5.2 min on 4 vCPUs (Intel Xeon)."]}}